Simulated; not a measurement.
{"formula": "MgAg7", "space_group": "Fm-3m", "property": "electric field gradients and quadrupole couplings", "method": {"name": "r²SCAN", "program": "dft", "known_error": "In our tests on 74 crystals, 83 quadrupole couplings of various elements lay typically 10% from the measured ones, and within 25% four times in five, though small ones can be far off."}, "notes": ["The gradients are for atoms at rest. Vzz is the tensor's principal value of largest size. A site's number counts its element's sites in the structure's order."], "structure": {"cell": {"a": 8.223}, "sites": [["Mg", "4a", 0, 0, 0], ["Ag", "4b", 0.5, 0.5, 0.5], ["Ag", "24d", 0, 0.25, 0.25]], "relaxed_in": "r²SCAN", "starting_structure": "a calculated one from the Alexandria database"}, "values": {"sites": {"Mg": {"Vzz_1e21_V_per_m2": 0.0}, "Ag1": {"Vzz_1e21_V_per_m2": 0.0}, "Ag2": {"Vzz_1e21_V_per_m2": 3.1, "asymmetry": 0.24, "Vzz_axis": "along ⟨110⟩ (towards a neighbouring Mg)"}}}, "ground_state": {"method": "r²SCAN", "program": "dft", "energy_above_hull_meV_per_atom": 14, "magnetic_order": "none"}, "notes_on_the_results": {"notes": ["By Löwdin's projections, Ag2's d orbitals hold 9.88 electrons, and dxy + dx²−y² − (dxz + dyz)/2 − dz² is 0.00, with z along the axis of Vzz. These counts move charge from anions to cations, so they compare only between sites with like neighbours, and to about 0.03 electron. A positive imbalance makes Vzz more positive, but uneven p orbitals, which aren't counted, often outweigh it."]}, "run_times": {"this_property": ["r²SCAN single point with electric field gradients, 2 runs (8 atoms): 12 s (11×11×11 k-mesh) and 18 s (14×14×14 k-mesh) on 4 vCPUs (AMD EPYC).", "r²SCAN single point (8 atoms, 9×9×9 k-mesh): 13 s on 4 vCPUs (AMD EPYC).", "Together these used 2.9 vCPU-minutes."]}}